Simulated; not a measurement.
{"material": "amorphous Ge₄₈Sb₂₂S₃₀", "family": "selector and phase-change alloys", "design": {"base": "Ge", "second": "S", "second_percent": 30, "third": "Sb", "third_percent": 22, "fourth": null, "fourth_percent": 0}, "nominal_atomic_percent": {"Ge": 48.0, "S": 30.0, "Sb": 22.0}, "method": "One cell of this glass, which learned potentials quenched from the melt and DFT then relaxed. One cell's values scatter about the glass's. The melts were cooled under a load, which was chosen to bring six trial glasses near their measured densities. So fast a quench leaves more disorder than a real glass has, and the composition may really crystallise or unmix. VASP then calculated the cells in r²SCAN+rVV10 at one k-point, without spin. A cell counts as relaxed if no force is over 0.15 eV/Å. A learned potential proposes how the ions follow a strain or a field, and directions in which it slides are pinned. That can leave one cell's modulus a fifth too high. The moduli are Voigt's averages, an upper bound. Neighbours are counted within 0.4 Å of the sum of their covalent radii but not across four-membered rings, and their means are over the atoms. The mean bond length averages each kind of bond's median. The formation energy is from the elements' crystals and molecules, whose runs had their own cutoff and k-meshes, with no correction. The electrons' responses are plain r²SCAN's. The spectrum is of independent electrons on a finer mesh, with the empty bands raised by HSE06's shift. Tauc's line is fitted where α is 100,000 to 400,000 per cm. The index is at 1550 nm, from that spectrum alone. The index leaves out the defects' absorption, below the Tauc gap or under 0.25 eV in r²SCAN. A nearly gapless cell's index can be a fifth from the others'.", "check_against_measurements": {"summary": "Against measurements on chalcogenide films and glasses, this method's mean error, and its root-mean-square error in a change, were: density 3% low and 4% (32 cases, and 1 with no value); Young's modulus 14% low and 20% (32 cases); index 7% high and 11% (18 cases); dielectric constant κ 4% high and 24% (8 cases, and 2 with no value); Tauc gap 22% low and 29% (27 cases). Over amorphous materials of all sorts, they were 1% high and 2% for 50 bond lengths, and 1% high and 13% for 53 coordination numbers. Between like materials the Tauc gap did no better than predicting no change. There were too few cases to judge dielectric constant κ. No formation energy or thermal conductivity was compared.", "properties": {"density": {"bar": "met", "least_change_taken_as_resolved": "10%"}, "Young's modulus": {"bar": "missed, with an error in a change of 20%, against a bar of 13% and 44% for predicting no change", "least_change_taken_as_resolved": "22%"}, "refractive index": {"bar": "missed, with an error in a change of 11%, against a bar of 3.5% and 22% for predicting no change", "least_change_taken_as_resolved": "13%"}, "mean bond length": {"bar": "missed, with an error in a change of 2.7% among films, against a bar of 2% and 22% for predicting no change", "least_change_taken_as_resolved": "4%"}, "mean coordination number": {"bar": "missed, with an error in a change of 13% (15% among films), against a bar of 10% and 69% for predicting no change", "least_change_taken_as_resolved": "17%"}}, "failed": {"Tauc gap, between like materials": "an error in a change of 29%, against a bar of 9% and 24% for predicting no change"}}, "atoms_in_the_cell": {"Ge": 48, "S": 30, "Sb": 22}, "density_g_per_cm3": 4.749, "youngs_modulus_gpa": 40.605, "mean_coordination": 3.22, "mean_bond_length_angstrom": 2.515, "formation_energy_ev_per_atom": -0.013, "bulk_modulus_gpa": 33.048, "shear_modulus_gpa": 15.675, "failures": [], "structure_from_the_learned_potential": {"cubic_cell_side_angstrom": 13.593, "positions_angstrom": {"Ge": [[1.083, 11.564, 13.027], [1.195, 6.564, 0.52], [5.983, 5.588, 3.84], [1.068, 1.186, 2.599], [2.691, 12.275, 11.359], [5.462, 7.451, 6.996], [0.281, 12.871, 1.342], [6.584, 12.421, 11.584], [5.256, 2.367, 11.092], [9.049, 8.16, 5.495], [1.995, 10.303, 4.278], [8.003, 1.606, 2.04], [11.896, 7.267, 7.99], [11.174, 3.36, 1.28], [4.506, 13.113, 12.736], [4.076, 4.695, 8.66], [2.297, 11.908, 7.861], [11.651, 9.565, 0.36], [8.853, 5.416, 9.676], [7.758, 4.511, 11.844], [11.862, 0.549, 12.441], [7.66, 11.441, 0.017], [7.406, 6.042, 7.752], [10.536, 5.737, 0.964], [9.274, 9.561, 13.417], [4.832, 2.76, 2.803], [11.71, 12.263, 10.805], [0.079, 3.316, 1.752], [8.182, 8.365, 1.719], [12.373, 7.181, 0.203], [4.801, 2.12, 6.781], [2.485, 6.695, 2.701], [9.051, 9.205, 10.973], [3.254, 10.325, 2.185], [3.567, 11.445, 5.804], [7.789, 9.862, 3.714], [2.468, 0.247, 9.425], [12.305, 6.429, 11.415], [3.47, 0.645, 2.872], [11.75, 10.08, 2.836], [10.438, 7.316, 10.023], [4.491, 12.368, 1.524], [6.751, 11.836, 2.336], [0.056, 11.574, 3.439], [10.838, 0.209, 4.135], [0.511, 3.354, 11.063], [5.96, 8.004, 0.7], [9.554, 11.512, 9.916]], "S": [[1.853, 9.724, 0.548], [0.295, 8.197, 8.486], [8.473, 9.067, 7.542], [0.441, 4.521, 3.679], [2.745, 3.5, 7.26], [11.411, 8.547, 6.08], [8.627, 0.592, 0.141], [6.121, 3.97, 8.054], [9.384, 6.708, 2.666], [5.882, 3.282, 4.691], [3.901, 6.931, 8.602], [11.89, 4.157, 11.302], [10.558, 0.56, 6.43], [4.433, 6.259, 5.426], [1.332, 4.328, 0.184], [7.249, 0.109, 3.526], [12.76, 13.344, 9.079], [0.332, 1.377, 12.336], [8.606, 5.872, 5.839], [3.672, 4.075, 10.722], [6.415, 2.992, 1.236], [3.864, 1.643, 12.812], [5.726, 10.045, 13.392], [9.849, 11.038, 3.599], [4.617, 0.898, 9.278], [4.393, 8.282, 2.434], [11.696, 13.23, 0.926], [3.636, 0.111, 5.108], [9.101, 6.146, 12.851], [4.061, 4.981, 2.321]], "Sb": [[0.777, 2.059, 8.486], [10.184, 3.283, 8.691], [5.716, 10.687, 9.547], [7.184, 13.232, 7.592], [5.992, 10.137, 6.473], [8.27, 0.276, 10.189], [12.438, 4.687, 7.42], [5.307, 6.425, 12.262], [2.938, 10.148, 9.783], [0.976, 6.235, 9.978], [13.449, 0.232, 4.905], [2.547, 7.632, 12.026], [12.556, 7.726, 4.006], [8.61, 2.067, 6.521], [1.685, 7.735, 5.095], [9.578, 11.512, 7.221], [12.981, 10.115, 11.684], [9.971, 2.456, 12.613], [13.319, 11.747, 7.283], [6.704, 8.09, 10.267], [9.92, 2.714, 3.502], [11.761, 4.955, 4.625]]}}, "structure_relaxed_by_dft": {"cubic_cell_side_angstrom": 13.558, "positions_angstrom": {"Ge": [[1.086, 11.546, 13.004], [1.204, 6.56, 0.563], [6.46, 5.602, 3.995], [0.962, 1.194, 2.629], [2.675, 12.259, 11.335], [5.492, 7.434, 7.087], [0.292, 12.826, 1.343], [6.553, 12.527, 11.589], [5.17, 2.308, 11.003], [8.964, 8.105, 5.441], [2.07, 10.238, 4.259], [7.868, 1.721, 1.965], [11.891, 7.214, 7.988], [11.163, 3.425, 1.283], [4.442, 13.11, 12.759], [4.064, 4.607, 8.541], [2.025, 11.697, 7.854], [11.703, 9.654, 0.378], [8.867, 5.394, 9.641], [7.848, 4.441, 11.839], [11.803, 0.544, 12.395], [7.685, 11.496, 13.528], [7.334, 5.899, 7.779], [10.518, 5.806, 0.942], [9.328, 9.635, 13.39], [4.731, 2.994, 2.794], [11.657, 12.24, 10.748], [0.148, 3.191, 1.456], [8.26, 8.527, 1.748], [12.359, 7.242, 0.207], [4.707, 1.875, 6.703], [2.092, 6.188, 2.875], [9.016, 9.161, 10.965], [3.339, 10.317, 2.188], [3.52, 11.455, 5.911], [7.844, 10.158, 3.662], [2.333, 0.144, 9.334], [12.301, 6.419, 11.407], [3.404, 0.819, 2.889], [11.789, 10.044, 2.893], [10.434, 7.297, 10.013], [4.451, 12.455, 1.612], [6.774, 11.95, 2.23], [0.131, 11.515, 3.447], [10.82, 0.322, 4.127], [0.611, 3.282, 10.949], [6.015, 8.129, 0.846], [9.529, 11.425, 9.818]], "S": [[1.865, 9.718, 0.579], [0.373, 8.078, 8.474], [8.511, 8.979, 7.574], [0.871, 4.273, 3.549], [2.72, 3.419, 7.109], [11.365, 8.322, 6.006], [8.534, 0.743, 0.057], [6.157, 3.88, 8.068], [9.494, 6.856, 2.69], [5.924, 3.319, 4.646], [3.833, 6.842, 8.552], [11.939, 4.134, 11.248], [10.435, 0.574, 6.378], [4.7, 6.356, 5.335], [1.337, 4.381, 13.536], [7.19, 0.215, 3.499], [12.537, 13.381, 8.992], [0.315, 1.361, 12.341], [8.398, 5.755, 5.746], [3.581, 4.01, 10.606], [6.244, 3.035, 1.131], [3.717, 1.662, 12.712], [5.768, 10.068, 13.285], [9.987, 11.325, 3.466], [4.489, 0.762, 9.092], [4.563, 8.469, 2.57], [11.632, 13.206, 0.918], [3.287, 0.195, 5.175], [9.015, 6.212, 12.861], [4.023, 5.121, 2.208]], "Sb": [[0.776, 2.048, 8.326], [10.132, 3.23, 8.683], [5.659, 10.556, 9.77], [7.121, 13.161, 7.397], [6.01, 10.219, 6.779], [8.22, 0.204, 9.98], [12.412, 4.596, 7.569], [5.324, 6.386, 12.492], [2.867, 10.051, 9.823], [1.059, 6.238, 10.041], [13.397, 0.054, 5.028], [2.637, 7.691, 12.101], [12.458, 7.42, 3.926], [8.499, 2.131, 6.473], [1.59, 7.695, 5.088], [9.55, 11.356, 7.104], [12.979, 10.116, 11.601], [10.025, 2.558, 12.536], [12.967, 11.534, 7.367], [6.669, 7.968, 10.391], [9.752, 2.845, 3.444], [12.119, 4.434, 4.738]]}}, "run_times": ["melt and quench on a learned NEP in LAMMPS, and an anneal on PET-MAD-S 1.6, 6 runs (100 atoms): 1,201 to 1,251 s each on 4 vCPUs (AMD EPYC).", "r²SCAN+rVV10 relaxation in VASP, 6 runs (100 atoms): 545 to 1,559 s each on 16 vCPUs (AMD EPYC, Intel Xeon).", "r²SCAN response to a field in VASP, with no result, 2 runs: 74 to 104 s each on 16 vCPUs (AMD EPYC).", "r²SCAN+rVV10 elastic constants in VASP, 6 runs (100 atoms): 788 to 1,449 s each on 16 vCPUs (AMD EPYC).", "HSE06 levels in VASP, 4 runs (100 atoms): 137 to 240 s each on 16 vCPUs (AMD EPYC, Intel Xeon).", "r²SCAN optical spectrum in VASP, 4 runs (100 atoms): 371 to 783 s each on 16 vCPUs (AMD EPYC, Intel Xeon).", "r²SCAN response to a field in VASP, 2 runs (100 atoms): 3,045 to 3,440 s each on 16 vCPUs (AMD EPYC).", "r²SCAN+rVV10 force constants in VASP, 2 runs (100 atoms): 365 to 615 s each on 16 vCPUs (AMD EPYC, Intel Xeon)."]}